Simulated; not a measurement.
{"step": "Mo((CH3)3CN)Cl* → MoCl* + (CH3)3CN*", "face": "Mo(110)", "about": "Part of a network of reactions for the thermal atomic layer deposition of Mo on itself. The slab was cut from the crystal at rev-vdW-DF2's lattice (a = 3.149 Å), and is 6.7 Å thick, with its lowest 50% of atoms held. In rev-vdW-DF2's tests of this slab with Cl, CO and an adatom, a finer k-mesh than the energies' moved an energy of adsorption by up to 0.03 eV (1.5%), a wider cell (where the site was the same) by 0.02 eV (0.8%), and more held layers by 0.02 eV (0.9%), where the percentages are of those energies' mean size. ", "method": "Plane-wave PAW DFT in our DFT code. rev-vdW-DF2 made the structures and vibrations, from starts that learned potentials proposed, and r²SCAN+rVV10, optB88-vdW and RPBE are single points on those structures. optB88-vdW is close kin to rev-vdW-DF2, so their agreement shows little, and RPBE has no dispersion, so it binds large fragments too weakly. A star marks what is adsorbed. Each fragment is alone in its cell on a clean face, where a film that grows is crowded and rough. Energies are electronic, with no zero-point energy unless they say so. The slab is Mo64, with its lowest 32 atoms held, in a cell of 1.12 nm² by 25 Å, with a dipole correction. Its k-mesh is 2×2 shifted for structures and 3×3 for energies, which are extrapolated from a Gaussian smearing of 0.2 eV. Each energy had a search for lower electronic states. rev-vdW-DF2's also tested for a magnet, and the other methods have spin only where it found one. Wavenumbers are with the slab held still, so by the reduced mass the stretch of a bond to one of its atoms is too low, by up to about half where that atom is much the lighter. Reactants and products are each at their lowest found, and apart, from runs that aren't among those timed here. Atoms count as bonded within 1.22 times the sum of their covalent radii plus 0.1 Å, and hollows of different stacking aren't told apart.", "search": "The learned potential PET-MAD began 36 scans and 80 guesses with the bonds half made, and refined the lowest, which it also tried at 24 other places. Another learned potential climbed from 32 copies of the lowest tops. DFT tried 3 of the lowest paths, and a lower one may exist. Moves between sites and conformers are taken to be faster than the step. One calculator jumped between all these structures, which is the likely cause of any warning on its trajectory's energy.", "known_errors": ["Against 15 barriers of small molecules on Ru, Rh, Ir and NiAl, derived from measurements (three are those of functionals that match molecular beams, one of them RPBE), the mean absolute error was 0.41 eV (46% of the mean size) in rev-vdW-DF2, 0.50 (55%) in r²SCAN+rVV10, 0.35 (39%) in optB88-vdW and 0.16 (18%) in RPBE. On average rev-vdW-DF2 put the 7 from the gas 0.56 eV (77%) too low, the 5 splittings on the surface 0.29 eV (31%) too low and the 3 recombinations 0.28 eV (22%) too high. In rev-vdW-DF2, 29 differences between them of over 0.2 eV (0.87 on average) were 58% off, and 86% had the right sign. So rev-vdW-DF2 missed our pass mark (0.2 eV and 25%, with differences under 50% off and 85% right in sign). RPBE met it. Trends between faces are barely tested. No measured case had a halogen, a precursor or a large ligand, or was on Mo or a silicide.", "In all 26 whole reactions that were checked against tabulated enthalpies (of metal halides, carbonyls and RuO₄), all four methods put the way from the gaseous precursor to the film too far uphill, by a mean 1.6 to 1.9 eV a molecule (47% to 57% of the mean size). Their spread doesn't show this error, and how it's shared among the steps is unknown.", "A random 162 steps were searched again on PET-MAD alone, about three times as hard and from another seed. In rev-vdW-DF2 its top was over 0.1 eV lower (about 14% of a typical barrier) in 24, and that much higher in 11. Only 10 of the lower ones were converged saddles that lead to the products, and those were at most 0.5 eV lower.", "As a test of the program alone, VASP made r²SCAN+rVV10 single points on the same structures for 1099 steps of smaller fragments without spin. Its barriers differed from our DFT code's by a mean 0.004 eV (0.6% of their mean size), and by at most 0.03."], "top_above_the_reactants_eV": {"rev-vdW-DF2": 0.6, "r²SCAN+rVV10": 0.6, "optB88-vdW": 0.59, "RPBE": 0.59, "range": "0.01 eV, 2% of their mean size (0.01 eV without RPBE)"}, "reaction_energy_eV": {"rev-vdW-DF2": -0.09, "r²SCAN+rVV10": -0.04, "optB88-vdW": -0.14, "RPBE": -0.28, "range": "0.24 eV, 175% of their mean size (0.10 eV without RPBE)", "signs": "agree"}, "rates": {"about": "By transition-state theory, at kT/h over the highest in free energy of the top and the two sides, with no tunnelling, diffusion or count of equivalent paths. Where two fragments meet, a constant is per site, and is to be multiplied by both coverages. The adsorbate's atoms vibrate harmonically on a rigid slab, with imaginary modes and those under 50 cm⁻¹ raised to that, which understates the entropy of what is loosely bound.", "°C": [200, 300, 400], "forward": {"rev-vdW-DF2_zero_point_change_to_the_top_eV": 0.0, "rev-vdW-DF2_prefactor_over_the_top_at_300_°C_per_s": "2.0e+12", "log10_rate_constant_per_s": {"rev-vdW-DF2": [5.9, 7.0, 7.8], "r²SCAN+rVV10": [5.9, 7.0, 7.8], "optB88-vdW": [6.0, 7.1, 7.9], "RPBE": [6.0, 7.1, 7.9], "range": [0.1, 0.1, 0.1], "range_without_RPBE": [0.1, 0.1, 0.1]}}, "backward": {"rev-vdW-DF2_zero_point_change_to_the_top_eV": -0.02, "rev-vdW-DF2_prefactor_over_the_top_at_300_°C_per_s": "9.2e+11", "log10_rate_constant_per_s": {"rev-vdW-DF2": [4.8, 6.1, 6.9], "r²SCAN+rVV10": [5.4, 6.5, 7.3], "optB88-vdW": [4.4, 5.7, 6.6], "RPBE": [2.8, 4.4, 5.5], "range": [2.6, 2.1, 1.8], "range_without_RPBE": [1.0, 0.8, 0.7]}}}, "in_rev-vdW-DF2": {"apart": {"Mo((CH3)3CN)Cl*": "Mo to 4 Mo; N to 3 Mo; Cl to 1 Mo", "MoCl*": "Mo to 4 Mo; Cl to 1 Mo", "(CH3)3CN*": "N to 3 Mo"}, "along_the_path": {"before": {"eV_against_the_top_on_the_structures_mesh": -0.33, "parting_Mo1–C2_Å": 2.58, "bonded": "Mo to 4 Mo; N to 3 Mo; Cl to 3 Mo"}, "top": {"eV_against_the_top_on_the_structures_mesh": 0.0, "parting_Mo1–C2_Å": 2.66, "bonded": "Mo to 4 Mo; N to 2 Mo; Cl to 3 Mo"}, "after": {"eV_against_the_top_on_the_structures_mesh": -0.38, "parting_Mo1–C2_Å": 3.04, "bonded": "Mo to 3 Mo; N to 3 Mo; Cl to 2 Mo"}}, "at_the_top": {"bonds_to_the_slab_Å": {"Mo1–Mo(s)": [2.4, 2.54, 2.65, 3.17], "N15–Mo(s)": [2.0, 2.02], "Cl16–Mo(s)": [2.62, 2.65, 2.79]}, "own_bonds_Å": {"Mo1–C2": 2.66, "Mo1–H3": 2.17, "C2–C6": 1.54, "C6–C7": 1.54, "C6–C11": 1.53, "C6–N15": 1.47, "Mo1–Cl16": 2.5}, "bader_charge_e": -1.28, "bader_charges_e": {"Mo1": 0.23, "C2": -0.07, "C6": 0.36, "C7": 0.02, "C11": 0.01, "N15": -1.17, "Cl16": -0.64}, "work_function_eV": {"clean": 4.84, "with_it": 3.81}, "d_band_centre_of_the_bonded_atoms_when_clean_eV": -0.21, "largest_move_of_a_slab_atom_Å": 0.13, "wavenumbers_cm-1": "34i 68 86 93 107 121 126 160 192 219 238 239 244 287 292 347 405 482 492 567 774 875 906 946 962 994 1042 1140 1178 1222 1267 1339 1360 1378 1417 1425 1434 1438 1475 2622 2816 2920 2927 2991 2994 2998 3004 3008", "structure_Å": "Mo1 0.00 0.00 1.90; C2 2.18 0.08 3.42; H3 1.69 -0.84 2.97; H4 1.75 1.03 3.05; H5 2.05 0.02 4.51; C6 3.67 0.02 2.99; C7 4.40 1.24 3.55; H8 5.46 1.22 3.23; H9 4.38 1.24 4.65; H10 3.95 2.17 3.18; C11 4.29 -1.27 3.54; H12 5.35 -1.34 3.24; H13 4.23 -1.29 4.64; H14 3.77 -2.16 3.14; N15 3.73 0.04 1.52; Cl16 -2.47 -0.28 2.15; Mo(s) -1.21 -1.30 0.08; Mo(s) -2.22 1.35 0.08; Mo(s) 1.44 -1.28 0.08; Mo(s) 0.55 1.40 0.03; Mo(s) 4.25 -1.27 0.11; Mo(s) 3.23 1.38 0.09; Mo(s) -3.99 -1.23 0.02"}}, "run_times": ["a search for a fragment's poses with the learned potential PET-MAD (80 atoms): 523 s on 16 vCPUs (AMD EPYC).", "a search for a step's saddles with the learned potential PET-MAD (80 atoms): 2,667 s on 16 vCPUs (AMD EPYC).", "rev-vdW-DF2 search for a saddle and its ends in our DFT code, with the learned potential PET-MAD choosing the steps, 2 runs (80 atoms): 514 to 1,668 s each on 16 vCPUs (AMD EPYC).", "rev-vdW-DF2 relaxation of a slab in our DFT code (64 atoms): 29 s on 16 vCPUs (AMD EPYC).", "rev-vdW-DF2 single point on a slab in our DFT code, with a search for lower electronic states, 3 runs (64 to 80 atoms): 20 to 645 s each on 16 vCPUs (AMD EPYC, Intel Xeon).", "r²SCAN+rVV10 single point on a slab in our DFT code, with a search for lower electronic states, 2 runs (64 to 80 atoms): 166 to 231 s each on 16 vCPUs (AMD EPYC).", "optB88-vdW single point on a slab in our DFT code, with a search for lower electronic states, 2 runs (64 to 80 atoms): 41 to 78 s each on 16 vCPUs (AMD EPYC).", "RPBE single point on a slab in our DFT code, with a search for lower electronic states, 2 runs (64 to 80 atoms): 45 to 61 s each on 16 vCPUs (AMD EPYC).", "searches for saddles and their ends with a learned potential, and not DFT (80 atoms): 26 s on one shared H100.", "rev-vdW-DF2 force constants of an adsorbate by finite differences in our DFT code, 3 runs (80 atoms): 701 to 784 s each on 16 vCPUs (AMD EPYC, Intel Xeon)."]}